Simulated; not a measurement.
{"material": "amorphous SiO₂/largely crystalline HfO₂ with an oxide layer of 50% Sc and 50% W", "family": "dipole layers between amorphous silica and largely crystalline hafnia", "design": {"dopant": "W", "codopant": "Sc", "share": 50}, "added_cations_1e14_per_cm2": {"Sc": 3.63, "W": 3.63}, "method": "Learned potentials made this structure. NEP89 quenched the two films, and PET-MAD relaxed them, and then, with every mass set to 25 u, melted the middle of the stack at 5000 K, held it at 3200 K for 4.5 ps, cooled it to 1400 K in 9 ps and then to 100 K, and relaxed it. r²SCAN at 500 eV (PAW, Γ point, dipole correction) then relaxed it for up to 12 steps, towards 0.12 eV/Å. Atoms tagged 0 stayed where the potentials put them, and those tagged 2 moved as one body. The undoped stacks' and crystalline oxides' values were calculated beforehand in the DFT code, with the same PAW files. A threshold shift is the vacuum step of a blank, which is the same stack with a layer of HfO₂, less this stack's.", "check_against_measurements": "This method missed its check: for six elements, differences between mean shifts were 0.32 V off, where 0.25 was allowed and predicting no change gives 0.44. That supports a large change's direction, and not its size. The other quantities are unchecked. Measured with Sc alone, in other stacks: −0.05 V for a whole film of its oxide, with fixed charge taken out (Adachi et al., ECS Transactions 11(4), 157, 2007). No measured shift was compared for W.", "limits": "There is no silicon channel, gate metal or fixed charge, and the layer was put at the interface by hand. The potentials have no explicit long-range electrostatics. PET-MAD's energies favour large dipoles more than r²SCAN's do, so it probably exaggerates differences between layers. The slab's free faces can set its gap. The melt's height is fixed by an assumed volume for each oxide, which the added thickness mostly repeats.", "note": "This is one small glass. Its step scatters from glass to glass by 0.6 to 1.2 V, depending on the layer, so only the mean of many is a prediction. A state's shares are as the DFT code divides it among the atoms, and another division would give other shares.", "zero_of_the_shifts": "The blank only adds HfO₂ to HfO₂, which should shift nothing, yet its vacuum step lies 0.26 ± 0.05 V from that of the stack with no layer, for an unknown cause. So the zero of these shifts is unsure by about that much, and those from the blank were mostly more negative than the measured ones. This layer's mean shift is negative from the blank and positive from the stack with no layer, so the calculation doesn't show which way it moves a threshold.", "threshold_shift_of_all_cells_V": {"mean": -0.121, "standard_error": 0.074, "cells": 128, "mean_from_the_stack_with_no_layer": 0.144}, "r2SCAN": {"vacuum_step_hafnia_less_silica_eV": -0.796, "slab_gap_eV": 3.019, "highest_filled_state_shares": {"Si": 0.0, "O": 0.94, "Hf": 0.05, "Sc": 0.0, "W": 0.0}, "lowest_empty_state_shares": {"Si": 0.0, "O": 0.36, "Hf": 0.02, "Sc": 0.06, "W": 0.56}, "threshold_shift_V": -0.609, "largest_force_left_eV_per_angstrom": 0.102, "dopants": {"Sc": {"effective_coordination_number": 5.06, "oxygen_bond_angstrom": 2.074, "share_of_its_oxygens_on_Si": 0.17, "share_of_its_oxygens_on_Hf": 0.67}, "W": {"effective_coordination_number": 4.35, "oxygen_bond_angstrom": 1.837, "share_of_its_oxygens_on_Si": 0.11, "share_of_its_oxygens_on_Hf": 0.58}}, "Si_O_Si_bridges": 45, "oxygens_on_one_Si": 6, "O_O_bonds": 0}, "structure_from_the_learned_potentials": {"cell_angstrom": [10.5, 10.5, 30.0], "elements": "Si O Si O O Si Si O Si O O O O Si O Si O O O O Si O Si O O Si Si Si O O O O Si O O Si O O O Si O O O Si O Si O O O O O O O Si Si O O O O O O O Si Si Si O Si O O Si O O O Hf O O O Hf Hf O Hf O O O O O O O O O O Hf O O O Hf O O O Hf O O O O O Hf O O O Hf O Hf O Hf Hf O Hf O O O O O Hf Hf O Hf Hf O O O Hf O Hf Hf O O Hf O O O Hf O Hf Hf Sc O W O Sc Sc O O W O O O O O W Sc O O O O O O O W O O", "tags": "00001100011011111111101000011110101011010100110101001100111000000000110012211121221212212221111111212211222122122122121112221111221221122122211111111111111111111111111111", "positions_angstrom": [[4.75, 7.036, 8.825], [2.42, 5.132, 6.079], [0.911, 1.338, 6.344], [9.968, 1.146, 5.575], [9.094, 1.191, 12.604], [7.291, 5.636, 9.602], [4.015, 5.354, 6.457], [6.361, 6.863, 9.035], [9.177, 10.267, 6.008], [9.929, 7.44, 9.379], [6.644, 0.61, 13.487], [8.077, 5.046, 8.178], [2.563, 2.841, 13.063], [5.146, 0.504, 10.989], [6.361, 4.756, 10.704], [1.206, 8.718, 11.578], [2.377, 4.195, 10.761], [0.261, 7.353, 11.716], [4.429, 0.768, 9.526], [1.529, 8.948, 9.984], [1.581, 4.854, 9.504], [4.184, 5.686, 8.066], [4.148, 8.09, 11.732], [8.884, 2.545, 8.29], [4.571, 6.675, 5.669], [6.017, 2.934, 6.432], [1.333, 4.062, 6.673], [7.739, 1.761, 13.261], [2.634, 8.452, 12.259], [6.73, 5.604, 13.458], [4.98, 9.487, 11.544], [9.097, 10.41, 7.648], [1.572, 3.498, 11.998], [2.568, 8.235, 5.688], [4.596, 1.548, 12.09], [8.727, 3.839, 7.317], [0.536, 10.099, 12.084], [6.629, 0.955, 10.279], [7.56, 3.459, 6.227], [9.903, 6.441, 10.627], [10.188, 4.301, 6.68], [7.337, 3.123, 12.482], [1.618, 2.688, 5.838], [0.97, 7.788, 9.041], [1.87, 6.423, 9.156], [10.264, 0.938, 11.55], [4.386, 8.223, 7.765], [0.652, 2.288, 11.468], [6.209, 0.022, 7.684], [9.707, 0.687, 10.06], [0.701, 8.116, 7.506], [10.209, 9.089, 5.488], [0.072, 5.006, 10.179], [4.119, 2.51, 13.281], [6.171, 10.5, 6.054], [0.667, 1.459, 7.944], [8.337, 6.134, 10.792], [4.909, 3.985, 13.01], [4.13, 7.354, 10.279], [5.818, 1.536, 5.593], [7.659, 10.104, 5.478], [1.819, 3.884, 8.194], [4.148, 8.184, 6.142], [5.887, 1.155, 8.794], [1.2, 8.951, 6.202], [4.926, 4.071, 6.04], [9.696, 1.158, 8.534], [5.078, 9.391, 5.553], [0.786, 4.596, 12.915], [6.405, 4.428, 12.334], [1.77, 10.483, 6.214], [5.759, 2.565, 8.003], [9.366, 3.854, 17.499], [4.355, 2.489, 24.098], [0.355, 9.493, 22.509], [6.943, 7.79, 20.959], [1.721, 3.794, 20.866], [7.783, 9.48, 20.025], [7.021, 7.739, 22.995], [4.404, 1.194, 19.619], [4.358, 5.988, 24.096], [3.212, 0.74, 24.519], [6.978, 0.792, 20.735], [5.654, 7.738, 24.467], [8.178, 6.103, 19.464], [0.357, 5.991, 22.509], [5.606, 9.492, 22.511], [5.992, 9.0, 19.003], [0.402, 4.239, 24.464], [8.131, 2.489, 22.706], [8.134, 5.99, 22.704], [10.368, 2.476, 20.48], [9.474, 8.301, 20.43], [9.293, 4.295, 14.881], [3.048, 3.087, 17.562], [6.058, 6.137, 20.373], [2.921, 0.404, 17.278], [9.566, 0.489, 20.124], [8.462, 4.239, 24.517], [7.773, 4.972, 17.946], [5.603, 2.49, 22.51], [3.214, 7.74, 24.518], [9.58, 4.247, 20.527], [0.806, 6.206, 18.953], [0.352, 2.488, 22.506], [9.607, 2.488, 24.094], [3.211, 4.24, 24.522], [8.288, 9.037, 17.98], [5.653, 4.238, 24.466], [9.61, 9.488, 24.097], [0.893, 2.661, 18.749], [9.606, 5.988, 24.094], [0.405, 0.74, 24.466], [2.463, 1.836, 16.101], [1.77, 4.24, 22.993], [2.884, 9.49, 22.707], [9.591, 2.481, 16.08], [5.606, 5.989, 22.51], [8.5, 0.801, 16.849], [1.415, 7.576, 20.837], [6.748, 4.293, 20.9], [8.464, 0.741, 24.521], [4.357, 9.49, 24.096], [7.02, 0.739, 22.996], [1.015, 3.337, 15.738], [0.649, 9.598, 20.336], [6.379, 8.104, 17.138], [4.346, 3.784, 19.821], [2.881, 2.49, 22.708], [2.884, 5.988, 22.707], [2.746, 2.515, 19.708], [5.654, 0.741, 24.468], [1.77, 0.739, 22.992], [10.033, 6.251, 20.5], [9.812, 6.686, 14.044], [8.132, 9.49, 22.713], [1.772, 7.739, 22.993], [1.614, 0.963, 20.793], [8.463, 7.737, 24.521], [0.404, 7.741, 24.465], [7.02, 4.239, 22.993], [2.874, 5.828, 14.452], [4.184, 9.967, 18.461], [5.951, 2.524, 20.186], [1.211, 4.529, 17.68], [0.482, 9.375, 18.279], [2.667, 7.178, 19.234], [3.679, 7.967, 17.893], [7.875, 6.949, 14.626], [6.851, 0.2, 15.44], [9.941, 8.846, 15.708], [0.765, 5.873, 16.181], [4.61, 5.917, 14.46], [4.045, 1.911, 14.792], [3.988, 6.706, 20.301], [7.686, 6.373, 16.484], [4.982, 4.638, 15.72], [4.721, 7.062, 12.832], [9.796, 9.893, 17.037], [4.608, 4.439, 17.776], [5.133, 7.23, 15.548], [2.65, 9.175, 19.63], [6.499, 3.387, 18.329], [7.298, 8.733, 15.325], [5.848, 6.071, 18.316], [5.505, 9.952, 16.738], [0.435, 0.887, 16.257], [0.234, 5.272, 14.59], [8.055, 2.083, 14.832], [2.946, 5.591, 18.134]]}, "structure_after_r2SCAN": {"cell_angstrom": [10.5, 10.5, 30.0], "elements": "Si O Si O O Si Si O Si O O O O Si O Si O O O O Si O Si O O Si Si Si O O O O Si O O Si O O O Si O O O Si O Si O O O O O O O Si Si O O O O O O O Si Si Si O Si O O Si O O O Hf O O O Hf Hf O Hf O O O O O O O O O O Hf O O O Hf O O O Hf O O O O O Hf O O O Hf O Hf O Hf Hf O Hf O O O O O Hf Hf O Hf Hf O O O Hf O Hf Hf O O Hf O O O Hf O Hf Hf Sc O W O Sc Sc O O W O O O O O W Sc O O O O O O O W O O", "tags": "00001100011011111111101000011110101011010100110101001100111000000000110012211121221212212221111111212211222122122122121112221111221221122122211111111111111111111111111111", "positions_angstrom": [[4.75, 7.036, 8.825], [2.42, 5.132, 6.079], [0.911, 1.338, 6.344], [9.968, 1.146, 5.575], [9.509, 1.446, 12.662], [7.32, 5.642, 9.56], [4.015, 5.354, 6.457], [6.361, 6.863, 9.035], [9.177, 10.267, 6.008], [9.933, 7.44, 9.382], [7.04, 0.491, 13.179], [8.077, 5.046, 8.178], [2.767, 2.776, 12.954], [5.304, 0.412, 10.973], [6.42, 4.669, 10.562], [1.304, 8.685, 11.555], [2.508, 4.246, 10.692], [0.374, 7.312, 11.659], [4.479, 0.734, 9.57], [1.576, 8.942, 9.959], [1.621, 4.869, 9.484], [4.184, 5.686, 8.066], [4.232, 8.044, 11.692], [8.884, 2.545, 8.29], [4.571, 6.675, 5.669], [6.017, 2.934, 6.432], [1.333, 4.062, 6.673], [7.995, 1.771, 13.134], [2.74, 8.457, 12.24], [6.897, 5.538, 13.226], [5.136, 9.388, 11.486], [9.097, 10.41, 7.648], [1.781, 3.394, 11.869], [2.568, 8.235, 5.688], [4.798, 1.425, 12.098], [8.727, 3.839, 7.317], [0.605, 10.05, 12.06], [6.723, 0.91, 10.207], [7.56, 3.459, 6.227], [9.94, 6.415, 10.613], [10.188, 4.301, 6.68], [7.544, 3.071, 12.282], [1.618, 2.688, 5.838], [0.97, 7.788, 9.041], [1.873, 6.429, 9.112], [10.469, 0.938, 11.483], [4.386, 8.223, 7.765], [1.018, 2.138, 11.211], [6.209, 0.022, 7.684], [9.722, 0.698, 10.073], [0.701, 8.116, 7.506], [10.209, 9.089, 5.488], [0.109, 4.984, 10.153], [4.306, 2.442, 13.211], [6.171, 10.5, 6.054], [0.667, 1.459, 7.944], [8.365, 6.122, 10.765], [5.102, 3.886, 12.873], [4.09, 7.33, 10.246], [5.818, 1.536, 5.593], [7.659, 10.104, 5.478], [1.819, 3.884, 8.194], [4.148, 8.184, 6.142], [5.887, 1.155, 8.794], [1.2, 8.951, 6.202], [4.926, 4.071, 6.04], [9.696, 1.158, 8.534], [5.078, 9.391, 5.553], [0.876, 4.388, 12.775], [6.569, 4.334, 12.165], [1.77, 10.483, 6.214], [5.759, 2.565, 8.003], [9.676, 3.607, 17.345], [4.908, 2.428, 23.704], [0.908, 9.432, 22.116], [7.48, 7.715, 20.566], [2.231, 3.628, 20.386], [8.314, 9.441, 19.698], [7.574, 7.678, 22.601], [4.951, 1.091, 19.457], [4.911, 5.926, 23.703], [3.765, 0.678, 24.126], [7.548, 0.774, 20.375], [6.207, 7.676, 24.073], [8.68, 5.975, 19.068], [0.91, 5.93, 22.115], [6.159, 9.43, 22.117], [6.503, 9.083, 18.715], [0.956, 4.178, 24.07], [8.684, 2.428, 22.312], [8.687, 5.928, 22.31], [10.897, 2.432, 20.082], [9.992, 8.216, 20.086], [9.385, 4.141, 14.803], [3.404, 3.234, 17.168], [6.606, 6.062, 20.022], [3.268, 0.707, 17.464], [10.08, 0.38, 19.685], [9.015, 4.178, 24.123], [8.188, 4.916, 17.524], [6.156, 2.429, 22.117], [3.767, 7.679, 24.125], [10.111, 4.187, 20.232], [1.316, 6.123, 18.646], [0.905, 2.427, 22.113], [10.16, 2.427, 23.7], [3.764, 4.179, 24.128], [8.758, 8.851, 17.677], [6.206, 4.177, 24.073], [10.163, 9.427, 23.704], [1.334, 2.539, 18.288], [10.16, 5.927, 23.7], [0.958, 0.679, 24.072], [2.642, 1.794, 15.974], [2.323, 4.178, 22.6], [3.437, 9.429, 22.313], [9.829, 2.317, 15.885], [6.159, 5.928, 22.116], [8.843, 0.592, 16.523], [1.97, 7.501, 20.465], [7.265, 4.22, 20.528], [9.017, 0.68, 24.128], [4.91, 9.428, 23.702], [7.573, 0.678, 22.602], [1.223, 3.263, 15.47], [1.141, 9.522, 19.928], [6.633, 8.019, 16.889], [4.802, 3.652, 19.426], [3.434, 2.429, 22.315], [3.438, 5.927, 22.313], [3.249, 2.322, 19.219], [6.207, 0.68, 24.075], [2.323, 0.677, 22.598], [10.516, 6.18, 20.15], [9.903, 6.458, 13.787], [8.685, 9.428, 22.319], [2.325, 7.678, 22.599], [2.111, 0.86, 20.402], [9.016, 7.675, 24.127], [0.958, 7.679, 24.071], [7.573, 4.178, 22.599], [3.219, 5.586, 14.387], [4.672, 9.971, 18.232], [6.449, 2.465, 19.851], [1.66, 4.503, 17.399], [0.946, 9.196, 17.861], [3.209, 7.115, 18.886], [4.388, 7.947, 17.626], [8.025, 6.99, 14.328], [7.105, 0.164, 15.198], [10.311, 8.681, 15.317], [0.909, 5.788, 15.958], [4.937, 5.778, 14.274], [4.255, 1.837, 14.708], [4.497, 6.594, 19.957], [8.033, 6.388, 16.156], [5.517, 4.534, 15.472], [4.864, 6.981, 12.698], [10.17, 9.675, 16.692], [5.06, 4.384, 17.481], [5.509, 7.142, 15.286], [3.116, 9.082, 19.228], [6.918, 3.347, 17.96], [7.564, 8.737, 15.105], [6.302, 6.034, 17.996], [5.736, 9.939, 16.456], [0.769, 0.748, 15.972], [0.327, 5.088, 14.433], [8.101, 2.069, 14.736], [3.427, 5.673, 17.68]]}, "run_times": ["melt and quench of 2 cells with the learned potential PET-MAD, 64 runs (170 atoms): 4,254 to 5,451 s each on 4 vCPUs (AMD EPYC).", "r²SCAN relaxation, 128 runs (170 atoms): 150 to 1,060 s each on 16 vCPUs (AMD EPYC, Intel Xeon).", "HSE06 single point, 4 runs (170 atoms): 448 to 1,343 s each on 16 vCPUs (AMD EPYC, Intel Xeon)."]}